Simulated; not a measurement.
{"subject": "Diffusion of one Au adatom at an A step (with a square microfacet) of Au(111)", "series": ["Adatoms at an A step (with a square microfacet) of Au(111), in which the adatom changes", "Au adatoms at an A step (with a square microfacet) of metals' close-packed faces, in which the substrate's metal changes", "Metals' own adatoms at an A step (with a square microfacet) of metals' close-packed faces, in which the metal changes"], "substrate": "The cell has Au₈₀ and one adatom, in 11.60 × 11.96 Å at 90°, and is 24.9 Å high. It was cut from the fcc crystal (a = 4.101 Å in r²SCAN+rVV10), with close-packed rows along x, and its lowest 40 atoms are held. The slab is the vicinal (3 2 2) face, whose straight steps have no kinks and lie only four or five rows apart. The clean slab was relaxed in each semilocal method, also from one random shake, which found nothing lower by over 0.02 eV. No other reconstruction was tried, whatever the real face does.", "method": {"r²SCAN+rVV10": "Plane-wave PAW in the DFT code, with a cutoff of 450 eV (the middle of a smooth one), 3 × 3 k-points centred on Γ, Gaussian smearing of 0.15 eV extrapolated to zero, and a dipole correction. Sites and saddles were run without spin, unless a test of each found a lower magnetic state. Each site and saddle is converged to 0.03 eV/Å on DFT's own forces, and each saddle's DFT curvature along its path is negative or nearly zero, unless a doubt says otherwise. Forces had an SCF tolerance of 1e-6 eV an atom, which is looser than the default. Each energy had the default, and the program's search for lower electronic states.", "PBEsol": "Converged in the same way at its own lattice constant (-0.4%), with a cutoff of 420 eV. Its points began at r²SCAN+rVV10's, and it had no search of its own for other sites or paths.", "RPBE": "Converged in the same way at its own lattice constant (+2.4%), with a cutoff of 420 eV. r²SCAN+rVV10's points didn't give its barriers, so it had a search of its own, from those paths.", "search": "The learned potential PET-MAD-S v1.6.0, corrected to this case's 28 r²SCAN+rVV10 points, proposed the structures. From 18 unlike places it found 6 sites and traced 3 paths between sites, and 3 exchanges with one surface atom, of which DFT followed the lowest if it came within about 0.6 eV of the hops. Every energy here is DFT's, but which sites a saddle joins, and the stability of each point in other directions, rest on that corrected potential.", "left_out": "The energies have no zero-point or thermal part, and no spin–orbit coupling. The cell is neutral, and the surface has no defects but those named."}, "known_errors": ["Against 5 measured barriers along steps, r²SCAN+rVV10's median error is 35% (0.27 eV), and against 10 measured Ehrlich–Schwoebel barriers it is 0.15 eV (120% of their mean size), with 0.68 eV the worst. PBEsol's are 39% and 136%, and RPBE's 30% and 98%. Always guessing the median measured value would err by 18% and 0.05 eV (44%), so both miss our marks. It was noticed afterwards that one measured descent probably counts from a trap at the step's brink. Counted so, r²SCAN+rVV10's median error falls to 0.10 eV (85%), which still misses. Real steps have kinks, at which descent can be easier. On flat faces, mostly of metals, r²SCAN+rVV10's barriers have a median error of 26% against 87 measurements, which misses our mark of 20%.", "Against 26 measured adsorption energies of metal atoms, nearly all on metals, r²SCAN+rVV10's median error is 26% (0.53 eV; always guessing the measured median gives 15%), and it binds too strongly in 21. That misses our mark of 10%.", "A harder search from other starts, begun on another potential, was made for 7 random cases of this sort (1 slower one had not ended, and may do worse). It changed none of 27 barriers by over 0.03 eV, and 1 more had a value in only one of the searches. Rearranged structures are only met by chance, and it met one over 0.1 eV below the usual search's lowest in none of those cases.", "In 4 random cases at steps, one more layer with a finer k-mesh and more vacuum changed barriers by a mean of 0.02 eV (4% of their mean size) and at most 0.05 eV, and adsorption energies by a mean of 0.01 eV (1% or less of their mean size) and at most 0.01 eV. It changed one case's Ehrlich–Schwoebel barriers by more, from +0.09 to -0.06 eV by a hop, and from -0.07 to -0.16 by exchange. Wider terraces weren't tried. "], "meanings": "An adsorption energy is from the clean slab and the free atom, and is negative where the atom binds. The terrace's hop runs along the step, between the first and second rows behind the edge's own. A barrier for descending counts from the lowest site at the brink, or from the terrace's if the brink has none. An Ehrlich–Schwoebel barrier is the descent's saddle less that of the terrace's hop. In an exchange the adatom takes the place of an atom of the edge, and pushes it out to the step's foot. Exchange on the terrace and along the foot isn't covered, though on some (100) faces it is the terrace's easier move.", "energies_eV": {"barrier for hopping on the terrace": {"r²SCAN+rVV10": 0.134, "PBEsol": 0.141, "RPBE": 0.116}, "barrier for hopping along the step's foot": {"r²SCAN+rVV10": 0.489, "PBEsol": 0.529, "RPBE": 0.414}, "barrier for descending by a hop": {"r²SCAN+rVV10": 0.287, "PBEsol": 0.317, "RPBE": 0.207}, "Ehrlich–Schwoebel barrier, by a hop": {"r²SCAN+rVV10": 0.004, "PBEsol": 0.011, "RPBE": -0.1}, "barrier for descending by exchange": {"r²SCAN+rVV10": 0.208, "PBEsol": 0.275, "RPBE": 0.228}, "Ehrlich–Schwoebel barrier, by exchange": {"r²SCAN+rVV10": -0.075, "PBEsol": -0.031, "RPBE": -0.079}, "energy at the step's foot, from the terrace": {"r²SCAN+rVV10": -0.792, "PBEsol": -0.76, "RPBE": -0.517}, "adsorption energy at the step's foot": {"r²SCAN+rVV10": -3.627, "PBEsol": -3.525, "RPBE": -2.364}}, "agreement_between_methods": ["The barrier for hopping along the step's foot spans 0.115 eV among these 3 methods, or 24% of their mean size.", "The adsorption energy at the step's foot spans 1.263 eV among these 3 methods, or 40% of their mean size.", "Of descent by a hop and descent by exchange, descent by a hop is lower in RPBE, while descent by exchange is lower in r²SCAN+rVV10 and PBEsol."], "rates_per_second": {"about": "At 25, 100, 250 and 400 °C, for crossing one copy of that saddle from the site that its barrier counts from, by transition-state theory with no tunnelling or recrossing. Every method takes r²SCAN+rVV10's prefactors, which treat the adatom alone, on a held slab, as a quantum harmonic oscillator. The prefactors haven't been checked against measurements, and an error of 0.1 eV in a barrier changes a rate 49-fold at 25 °C and 5.6-fold at 400 °C.", "hopping on the terrace": {"prefactor": "1.3e12, 1.3e12, 1.3e12, 1.3e12 (from vibrations of 1.5, 1.9 and 3.4 THz at the site, and 2.2 and 3.4 THz across the saddle)", "note": "The barrier is under 3 kT from 250 °C in r²SCAN+rVV10 and RPBE, and from 400 °C in PBEsol. The motion is then no longer by separate hops, and the rate is only a scale.", "r²SCAN+rVV10": "6.8e9, 1.9e10, 6.4e10, 1.2e11", "PBEsol": "5.2e9, 1.6e10, 5.5e10, 1.1e11", "RPBE": "1.4e10, 3.4e10, 9.5e10, 1.7e11", "fastest_over_slowest": "2.6, 2.2, 1.7, 1.5"}, "hopping along the step's foot": {"prefactor": "2.6e12, 2.6e12, 2.6e12, 2.6e12 (from vibrations of 2.3, 2.5 and 2.9 THz at the site, and 2.0 and 3.4 THz across the saddle)", "r²SCAN+rVV10": "1.4e4, 6.5e5, 5.1e7, 5.7e8", "PBEsol": "3.0e3, 1.9e5, 2.1e7, 2.9e8", "RPBE": "2.6e5, 6.7e6, 2.7e8, 2.1e9", "fastest_over_slowest": "88, 36, 13, 7.3"}, "descending by a hop": {"prefactor": "1.2e12, 1.2e12, 1.2e12, 1.2e12 (from vibrations of 1.6, 1.9 and 3.4 THz at the site, and 2.4 and 3.4 THz across the saddle)", "r²SCAN+rVV10": "1.8e7, 1.7e8, 2.1e9, 8.9e9", "PBEsol": "5.5e6, 6.5e7, 1.1e9, 5.3e9", "RPBE": "4.0e8, 2.0e9, 1.3e10, 3.5e10", "fastest_over_slowest": "72, 31, 11, 6.7"}, "descending by exchange": {"prefactor": "1.3e12, 1.3e12, 1.3e12, 1.3e12 (assumed to be that for hopping on the terrace, so these rates may be tenfold off or more)", "r²SCAN+rVV10": "3.8e8, 1.9e9, 1.2e10, 3.5e10", "PBEsol": "2.8e7, 2.4e8, 2.8e9, 1.1e10", "RPBE": "1.8e8, 1.0e9, 8.0e9, 2.5e10", "fastest_over_slowest": "14, 8, 4.4, 3.2"}}, "sites_and_saddles_in_r²SCAN+rVV10": {"terrace site": {"nearest_neighbours_A": "2 Au at 2.68, 1 Au at 2.73", "distance_beyond_the_edge's_row_A": -4.15, "height_over_the_edge's_row_A": 2.18, "most_displaced_atom_of_the_slab": "Au, by 0.11 Å", "adatom's_Bader_charge_e": -0.06, "adatom's_Hirshfeld_moment_muB": 0.0, "change_in_the_work_function_eV": -0.17, "atoms_around_the_adatom_A": "Au 0.00 0.00 0.00; Au -1.54 0.23 -2.17; Au 1.55 0.23 -2.17; Au 0.00 -2.21 -1.60; Au 0.00 2.59 -2.55; Au -2.93 -2.17 -1.63; Au 2.93 -2.17 -1.63"}, "saddle on the terrace": {"energy_over_the_terrace_site_eV": 0.134, "nearest_neighbours_A": "2 Au at 2.64, 1 Au at 3.05, 1 Au at 3.13", "distance_beyond_the_edge's_row_A": -3.52, "height_over_the_edge's_row_A": 2.15, "most_displaced_atom_of_the_slab": "Au, by 0.28 Å", "adatom's_Bader_charge_e": -0.06, "adatom's_Hirshfeld_moment_muB": 0.0, "change_in_the_work_function_eV": -0.16, "adatom's_rough_share_of_the_motion_along_the_path": 0.87, "atoms_around_the_adatom_A": "Au 0.00 0.00 0.00; Au -0.79 0.89 -2.35; Au 0.84 -1.73 -1.82; Au -2.12 -1.49 -1.61; Au 2.15 0.79 -2.13; Au 0.74 3.22 -2.67; Au -0.74 -3.99 -1.39"}, "site at the brink": {"energy_over_the_terrace_site_eV": -0.15, "nearest_neighbours_A": "2 Au at 2.67, 1 Au at 2.72", "distance_beyond_the_edge's_row_A": -0.49, "height_over_the_edge's_row_A": 2.08, "most_displaced_atom_of_the_slab": "Au, by 0.15 Å", "adatom's_Bader_charge_e": -0.09, "adatom's_Hirshfeld_moment_muB": 0.0, "change_in_the_work_function_eV": -0.15, "atoms_around_the_adatom_A": "Au 0.00 0.00 0.00; Au 1.57 -0.98 -1.93; Au -1.57 -0.98 -1.93; Au 0.00 1.51 -2.26; Au 2.92 1.51 -2.25; Au -2.92 1.51 -2.25"}, "saddle of the descent by a hop": {"energy_over_the_terrace_site_eV": 0.138, "nearest_neighbours_A": "2 Au at 2.61", "distance_beyond_the_edge's_row_A": 1.27, "height_over_the_edge's_row_A": 1.73, "most_displaced_atom_of_the_slab": "Au, by 0.18 Å", "adatom's_Bader_charge_e": -0.11, "adatom's_Hirshfeld_moment_muB": 0.0, "change_in_the_work_function_eV": -0.05, "adatom's_rough_share_of_the_motion_along_the_path": 0.98, "atoms_around_the_adatom_A": "Au 0.00 0.00 0.00; Au 1.60 0.81 -1.89; Au -1.60 0.82 -1.89; Au 0.00 3.20 -2.30; Au 1.44 -1.57 -3.59; Au -1.44 -1.57 -3.59"}, "saddle of the descent by exchange": {"energy_over_the_terrace_site_eV": 0.059, "nearest_neighbours_A": "1 Au at 2.61, 1 Au at 2.64, 1 Au at 2.82, 1 Au at 2.92", "distance_beyond_the_edge's_row_A": -0.62, "height_over_the_edge's_row_A": 1.63, "most_displaced_atom_of_the_slab": "Au, by 1.12 Å, with its neighbours 1 Au at 2.61, 1 Au at 2.66, 1 Au at 2.69, 1 Au at 2.74, 1 Au at 3.10 Å", "adatom's_Bader_charge_e": -0.09, "adatom's_Hirshfeld_moment_muB": 0.0, "change_in_the_work_function_eV": -0.05, "adatom's_rough_share_of_the_motion_along_the_path": 0.3, "atoms_around_the_adatom_A": "Au 0.00 0.00 0.00; Au -1.22 -1.85 -1.39; Au 0.98 1.58 -1.87; Au 2.29 -0.89 -1.40; Au -1.97 1.30 -1.72; Au 0.78 -1.00 -3.74; Au -3.75 -0.95 -1.38"}, "site at the step's foot": {"energy_over_the_terrace_site_eV": -0.792, "nearest_neighbours_A": "2 Au at 2.71, 2 Au at 2.76, 1 Au at 2.88", "distance_beyond_the_edge's_row_A": 2.36, "height_over_the_edge's_row_A": -0.09, "most_displaced_atom_of_the_slab": "Au, by 0.25 Å", "adatom's_Bader_charge_e": -0.05, "adatom's_Hirshfeld_moment_muB": 0.0, "change_in_the_work_function_eV": -0.03, "atoms_around_the_adatom_A": "Au 0.00 0.00 0.00; Au 1.58 -0.17 -2.19; Au -1.58 -0.17 -2.19; Au -1.48 2.31 -0.27; Au 1.48 2.31 -0.27; Au 0.00 -2.48 -1.46; Au 0.00 2.29 -2.72"}, "saddle along the step's foot": {"energy_over_the_terrace_site_eV": -0.303, "nearest_neighbours_A": "1 Au at 2.60, 1 Au at 2.80, 2 Au at 2.87", "distance_beyond_the_edge's_row_A": 3.08, "height_over_the_edge's_row_A": -0.06, "most_displaced_atom_of_the_slab": "Au, by 0.39 Å", "adatom's_Bader_charge_e": -0.05, "adatom's_Hirshfeld_moment_muB": 0.0, "change_in_the_work_function_eV": -0.07, "adatom's_rough_share_of_the_motion_along_the_path": 0.87, "atoms_around_the_adatom_A": "Au 0.00 0.00 0.00; Au 0.00 0.55 -2.54; Au 0.00 2.77 -0.44; Au -1.44 -1.87 -1.63; Au 1.45 -1.87 -1.63; Au -2.93 0.51 -2.17; Au 2.93 0.51 -2.17; Au -2.89 2.87 -0.52; Au 2.90 2.87 -0.52"}}, "clean_surface": {"work_function_eV": {"r²SCAN+rVV10": 5.18, "PBEsol": 5.22, "RPBE": 4.96}}, "free_atom": {"moment_muB": {"r²SCAN+rVV10": 1.0, "PBEsol": 1.0, "RPBE": 1.0}}, "run_times": ["r²SCAN+rVV10 relaxation of a bulk metal in the DFT code (1 atoms): 8 s on 8 vCPUs (AMD EPYC).", "r²SCAN+rVV10 relaxation of a clean slab (80 atoms): 955 s on 16 vCPUs (Intel Xeon).", "search for sites and paths on the learned potential PET-MAD-S v1.6.0 (81 atoms): 423 s on 8 vCPUs (AMD EPYC).", "r²SCAN+rVV10 single points that steer the search in the DFT code, 5 runs (81 atoms): 53 to 552 s each on 16 vCPUs (AMD EPYC, Intel Xeon).", "search for sites and paths on the learned potential PET-MAD-S v1.6.0, corrected to the DFT points so far, 6 runs (81 atoms): 205 to 674 s each on 8 vCPUs (AMD EPYC).", "r²SCAN+rVV10 points that settle a minimum, and its search for lower states, in the DFT code, 3 runs (81 atoms): 644 to 1,364 s each on 16 vCPUs (AMD EPYC, Intel Xeon, Intel Xeon 6975P-C).", "r²SCAN+rVV10 points that settle a saddle, and its search for lower states, in the DFT code, 4 runs (81 atoms): 749 to 2,296 s each on 16 vCPUs (AMD EPYC, Intel Xeon).", "r²SCAN+rVV10 single point of a clean slab, with the search for lower states, in the DFT code (80 atoms): 1,278 s on 16 vCPUs (Intel Xeon).", "r²SCAN+rVV10 states of a free atom in the DFT code (1 atoms): 21 s on 8 vCPUs (AMD EPYC).", "r²SCAN+rVV10 single points for the adatom's vibrations in the DFT code, 6 runs (81 atoms): 446 to 984 s each on 16 vCPUs (Intel Xeon, Intel Xeon 6975P-C).", "PBEsol relaxation of a bulk metal in the DFT code (1 atoms): 7 s on 8 vCPUs (AMD EPYC).", "PBEsol relaxation of a clean slab, 2 runs (80 atoms): 139 to 552 s each on 16 vCPUs (Intel Xeon).", "PBEsol single point of a clean slab, with the search for lower states, in the DFT code (80 atoms): 407 s on 16 vCPUs (AMD EPYC).", "PBEsol states of a free atom in the DFT code (1 atoms): 10 s on 8 vCPUs (AMD EPYC).", "PBEsol points that settle a minimum, and its search for lower states, in the DFT code, 3 runs (81 atoms): 318 to 615 s each on 16 vCPUs (AMD EPYC, Intel Xeon).", "PBEsol points that settle a saddle, and its search for lower states, in the DFT code, 4 runs (81 atoms): 571 to 896 s each on 16 vCPUs (AMD EPYC, Intel Xeon, Intel Xeon 6975P-C).", "RPBE relaxation of a bulk metal in the DFT code (1 atoms): 7 s on 8 vCPUs (AMD EPYC).", "RPBE relaxation of a clean slab, 2 runs (80 atoms): 68 to 495 s each on 16 vCPUs (AMD EPYC, Intel Xeon).", "RPBE single point of a clean slab, with the search for lower states, in the DFT code (80 atoms): 672 s on 16 vCPUs (Intel Xeon).", "RPBE states of a free atom in the DFT code (1 atoms): 9 s on 8 vCPUs (AMD EPYC).", "RPBE points that settle a minimum, and its search for lower states, in the DFT code, 4 runs (81 atoms): 322 to 806 s each on 16 vCPUs (AMD EPYC, Intel Xeon, Intel Xeon 6975P-C).", "RPBE points that settle a saddle, and its search for lower states, in the DFT code, 4 runs (81 atoms): 283 to 523 s each on 16 vCPUs (AMD EPYC, Intel Xeon).", "RPBE single points that steer the search in the DFT code, 2 runs (81 atoms): 124 to 468 s each on 16 vCPUs (AMD EPYC, Intel Xeon)."]}